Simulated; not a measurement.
{"formula": "CsHTe", "space_group": "Amm2", "property": "band gap under pressure", "method": {"name": "r²SCAN+rVV10, from cells of slightly less and more volume with the shape and atoms relaxed, at 0 K", "program": "dft", "known_error": "In our tests of r²SCAN on nine mostly stiff crystals without moments, the gap's dE/d ln V was on average 1.0 eV from the measured one and its dE/dP 7 meV per GPa, though a soft crystal's error per GPa can be many times that."}, "notes": ["The slopes leave out spin–orbit coupling, which can change them.", "The remaining notes are on the crystal's structure and ground state.", "Without spin–orbit coupling, a narrow gap in r²SCAN+rVV10 of a compound of Sb, Te, Hg or Tl can be too wide as well as too narrow.", "With spin–orbit coupling a gap in r²SCAN+rVV10 is usually too narrow, so it needn't be nearer the real one than the gap without."], "structure": {"cell": {"a": 6.466, "b": 6.083, "c": 10.614}, "sites": [["Cs", "2a", 0, 0, 0], ["Cs", "2b", 0.5, 0, 0.3346], ["H", "4d", 0, 0.0618, 0.3034], ["Te", "4c", 0.2826, 0, 0.6673]], "relaxed_in": "r²SCAN+rVV10", "starting_structure": "a calculated one from the Alexandria database"}, "values": {"gap_slope_with_pressure_meV_per_GPa": -181, "gap_slope_with_log_volume_eV": 2.38, "least_direct_gap_slope_with_log_volume_eV": 1.32, "hydrostatic_bulk_modulus_GPa": 13.1}, "ground_state": {"method": "r²SCAN+rVV10", "program": "dft", "energy_above_hull_meV_per_atom": 12, "band_gap_eV": 0.77, "band_gap_with_spin_orbit_eV": 0.66, "magnetic_order": "none"}, "notes_on_the_results": {"notes": ["With 2% less and more volume (steps of 0.02 in ln V), and the shape and atoms relaxed, the pressure changes by +0.28 and −0.25 GPa, which is a bulk modulus of 13.1 GPa. Each 1% of volume changes a by 0.43%, b by 0.29% and c by 0.28%.", "The r²SCAN+rVV10 gap changes by −50 meV when squeezed and by +45 meV when stretched, so dE/d ln V is 2.38 eV and dE/dP is −181.0 meV per GPa.", "The least direct gap changes by −28 meV when squeezed and by +25 meV when stretched, so its dE/d ln V is 1.32 eV and its dE/dP is −100.6 meV per GPa."]}, "run_times": {"this_property": ["r²SCAN+rVV10 relaxation in a fixed cell, 6 runs (6 atoms, 180 k-points): from 5 s (1 step) to 32 s (5 steps) on 16 vCPUs, summing to 81 s.", "r²SCAN+rVV10 single point with band energies, 3 runs (6 atoms, 5×5×5 k-mesh): from 12 s (bands at 48 k-points) to 18 s (bands at 37 k-points) on 4 vCPUs (Intel Xeon), summing to 43 s.", "Together these used 24 vCPU-minutes."]}}